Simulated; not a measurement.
{"formula": "KNaNbOF5", "space_group": "P4/nmm", "property": "electronic permittivity and Born charges", "method": {"name": "HSE06 perturbation theory, with the ions held, on the structure from r²SCAN", "program": "dft", "known_error": "In our tests of HSE06 on 19 crystals without moments, the electronic permittivity was typically 2% from the measured one, and at worst 35% too low."}, "notes": ["The indices and the reflectance, at normal incidence, hold well below the gap and above the vibrations, and the polarisability is by Clausius and Mossotti's relation. A single permittivity is a mean over directions, and the single index and the reflectance follow from the mean electronic permittivity. The principal indices are listed lowest first, and the birefringence is their spread.", "Tensors have x along a and y in the plane of a and b, and a Born tensor is that of the atom at its site's listed position, with a row for each direction of the field. An element's sites are numbered in the structure's order.", "The structure's stability wasn't tested in HSE06.", "The remaining notes are on the crystal's structure and ground state.", "In a wide-gap oxide of Ti, V, Nb, Ta, Mo or W, the gap in r²SCAN is typically 0 to 15% below the measured edge of absorption, by our tests."], "values": {"electronic_permittivity": 1.99, "refractive_index": 1.41, "principal_refractive_indices": [1.392, 1.392, 1.447], "birefringence": 0.055, "reflectance_below_the_gap": 0.029, "electronic_polarisability_Å3_per_formula_unit": 8.83, "electronic_permittivity_tensor": [[1.94, 0, 0], [0, 1.94, 0], [0, 0, 2.09]], "born_charges_e": [{"site": "K", "mean": 1.18, "tensor": [[1.2, 0, 0], [0, 1.2, 0], [0, 0, 1.16]]}, {"site": "Na", "mean": 1.23, "tensor": [[1.2, 0, 0], [0, 1.2, 0], [0, 0, 1.28]]}, {"site": "Nb", "mean": 4.32, "tensor": [[4.22, 0, 0], [0, 4.22, 0], [0, 0, 4.53]]}, {"site": "O", "mean": -1.3, "tensor": [[-0.72, 0, 0], [0, -0.72, 0], [0, 0, -2.48]]}, {"site": "F1", "mean": -1.19, "tensor": [[-0.9, 0, 0], [0, -0.9, 0], [0, 0, -1.78]]}, {"site": "F2", "mean": -1.06, "tensor": [[-1.25, -0.55, 0.18], [-0.55, -1.25, 0.18], [0.2, 0.2, -0.68]]}]}, "structure": {"origin_choice": 2, "cell": {"a": 5.918, "c": 8.514}, "sites": [["K", "2a", 0.75, 0.25, 0], ["Na", "2c", 0.25, 0.25, 0.266], ["Nb", "2c", 0.25, 0.25, 0.736], ["O", "2c", 0.25, 0.25, 0.5336], ["F", "2c", 0.25, 0.25, 0.9905], ["F", "8j", 0.0191, 0.0191, 0.7751]], "relaxed_in": "r²SCAN", "starting_structure": "a calculated one from the Materials Project"}, "ground_state": {"method": "r²SCAN", "program": "dft", "energy_above_hull_meV_per_atom": 9, "magnetic_order": "none"}, "run_times": {"this_property": ["HSE06 single point (18 atoms, 8 k-points): 7 s on 16 vCPUs (AMD EPYC).", "HSE06 DFPT permittivity and Born charges with their ground state (18 atoms, 8 k-points, further k-points of its own for the field's response): 25 s on 16 vCPUs (AMD EPYC).", "Together these used 8.5 vCPU-minutes."]}}